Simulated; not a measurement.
{"formula": "BaZrS3", "space_group": "Pnma", "property": "the electronic and static permittivities, Born charges and optical vibrations at Γ", "method": {"name": "the dielectric response, starting from the crystal as relaxed in r²SCAN", "program": "our DFT code", "run_in": "r²SCAN", "as_run": ["Our DFT code calculated the response to a field and the vibrations at Γ by perturbation theory in r²SCAN, for the relaxed crystal. The k-mesh may be coarse for the vibrations. It wasn't refined further, since a small error in their forces would change the static permittivity by under 4%."], "by_quantity": ["birefringence: r²SCAN, of the electrons alone, at long wavelengths; in size", "refractive index: r²SCAN, of the electrons alone, at long wavelengths"], "in_general": "Perturbation theory gives the electronic permittivity and, except in most magnets, the Born charges. Where it can't take the ground state's functional, another stands in. Harmonic vibrations give the ions' part. Against measurements, r²SCAN's electronic permittivity was typically 5% off (HSE06's 2%), at worst 31% high or 66% low, and the top frequency 3%. Across 120 crystals, r²SCAN's static permittivity was typically 4% off below 20, and 21% above. Our DFT code gives the electrons' response and force constants. A repeat uses VASP. Our own scripts take slopes where runs give only forces or Berry phases, impose symmetry and sum rules, find the modes, and apply Gonze and Lee's formulas.", "caveats": ["In our tests r²SCAN's ε∞ was 7% above measurement in GaAs, but 29% in Cu₂O, whose band edge has d states."]}, "notes": ["Our DFT code calculated the response to a field and the vibrations at Γ by perturbation theory in r²SCAN, for the relaxed crystal. The k-mesh may be coarse for the vibrations. It wasn't refined further, since a small error in their forces would change the static permittivity by under 4%."], "caution": "Some of these results are doubtful; see the notes after them.", "structure": {"cell": {"a": 7.129, "b": 10.025, "c": 7.039}, "sites": [["Ba", "4c", 0.0465, 0.25, 0.4902], ["Zr", "4a", 0, 0, 0], ["S", "4c", 0.4942, 0.25, 0.5628], ["S", "8d", 0.2115, 0.5329, 0.7115]], "relaxed_in": "r²SCAN", "starting_structure": "a calculated one from the Materials Project"}, "values": {"electronic_permittivity": 8.21, "static_permittivity": 75.2, "refractive_index": 2.866, "birefringence": 0.022, "lowest_optical_vibration_at_Γ_in_cm⁻¹": 51, "highest_vibration_at_Γ_without_the_longitudinal_shift_in_cm⁻¹": 422, "highest_vibration_at_Γ_with_the_longitudinal_shift_in_cm⁻¹": 422}, "notes_on_the_results": {"notes": ["Electronic permittivity ε∞, with the ions held: 8.24 along a, 8.26 along b and 8.14 along c, with a mean of 8.21. Well below the gap and above the vibrations, the mean gives a refractive index of 2.866, and the birefringence is 0.022. In r²SCAN, whose gaps are usually too narrow, the least direct gap is only 1.36 eV, so the index and the figures that follow from it may be too large. In our tests r²SCAN's ε∞ was 7% above measurement in GaAs, but 29% in Cu₂O, whose band edge has d states.", "Born charges in e, as means over directions: Ba +2.69, Zr +7.54, S1 −3.42 (principal values −6.16, −2.18 and −1.92), S2 −3.41 (principal values −6.07, −2.10 and −2.04).", "Static permittivity, with the ions free and the cell held: 68.8 along a, 77.7 along b and 79.0 along c, with a mean of 75.2. Of the 67.0 that the ions add to the mean, 12.6 comes from the vibration at 66 cm⁻¹ (kinetic energy 70% Zr and 24% Ba), 9.86 from that at 108 cm⁻¹ (73% S, 16% Ba and 10% Zr) and 9.10 from that at 75 cm⁻¹ (68% Zr and 25% Ba). The lowest vibration that adds 0.1 or more is at 51 cm⁻¹ (85% Zr), and adds 8.26. The polar vibrations' mean frequency, weighted by what each adds and taken over inverse squares, is 79 cm⁻¹.", "Optical vibrations at Γ, without the longitudinal shift, run from 51 to 422 cm⁻¹, and number 57. The lowest one's kinetic energy is 85% Zr, and the highest one's 100% S. With the field that a long polar wave brings, the polar vibrations reach 391 cm⁻¹ at most, so the highest frequency is still the 422 of one that isn't polar."], "on_the_method": {"caveats": ["In r²SCAN, whose gaps are usually too narrow, the least direct gap is only 1.36 eV, so the index and the figures that follow from it may be too large."]}}, "run_times": {"this_calculation": ["Our DFT code, r²SCAN DFPT Γ-point phonons, permittivity and Born charges with their ground state (20 atoms, 54 k-points, 245-point k-mesh for the density and further k-points of its own for the field's response): 2.4 min on 16 vCPUs (AMD EPYC)."]}}